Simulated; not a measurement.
{"material": "amorphous SiO₂/largely crystalline HfO₂ with an oxide layer of Li", "family": "dipole layers between amorphous silica and largely crystalline hafnia", "design": {"dopant": "Li", "codopant": null, "share": 50}, "added_cations_1e14_per_cm2": {"Li": 7.26}, "method": "Learned potentials made this structure. NEP89 quenched the two films, and PET-MAD relaxed them, and then, with every mass set to 25 u, melted the middle of the stack at 5000 K, held it at 3200 K for 4.5 ps, cooled it to 1400 K in 9 ps and then to 100 K, and relaxed it. r²SCAN at 500 eV (PAW, Γ point, dipole correction) then relaxed it for up to 12 steps, towards 0.12 eV/Å. Atoms tagged 0 stayed where the potentials put them, and those tagged 2 moved as one body. The undoped stacks' and crystalline oxides' values were calculated beforehand in the DFT code, with the same PAW files. A threshold shift is the vacuum step of a blank, which is the same stack with a layer of HfO₂, less this stack's.", "check_against_measurements": "This method missed its check: for six elements, differences between mean shifts were 0.32 V off, where 0.25 was allowed and predicting no change gives 0.44. That supports a large change's direction, and not its size. The other quantities are unchecked. No measured shift was compared for Li.", "limits": "There is no silicon channel, gate metal or fixed charge, and the layer was put at the interface by hand. The potentials have no explicit long-range electrostatics. PET-MAD's energies favour large dipoles more than r²SCAN's do, so it probably exaggerates differences between layers. The slab's free faces can set its gap. The melt's height is fixed by an assumed volume for each oxide, which the added thickness mostly repeats.", "note": "This is one small glass. Its step scatters from glass to glass by 0.6 to 1.2 V, depending on the layer, so only the mean of many is a prediction. A state's shares are as the DFT code divides it among the atoms, and another division would give other shares.", "zero_of_the_shifts": "The blank only adds HfO₂ to HfO₂, which should shift nothing, yet its vacuum step lies 0.26 ± 0.05 V from that of the stack with no layer, for an unknown cause. So the zero of these shifts is unsure by about that much, and those from the blank were mostly more negative than the measured ones.", "threshold_shift_of_all_cells_V": {"mean": -0.852, "standard_error": 0.079, "cells": 126, "mean_from_the_stack_with_no_layer": -0.586}, "r2SCAN": {"vacuum_step_hafnia_less_silica_eV": 0.357, "slab_gap_eV": 3.82, "highest_filled_state_shares": {"O": 0.95, "Si": 0.0, "Hf": 0.05, "Li": 0.0}, "lowest_empty_state_shares": {"O": 0.68, "Si": 0.25, "Hf": 0.01, "Li": 0.06}, "threshold_shift_V": -2.212, "largest_force_left_eV_per_angstrom": 0.11, "dopants": {"Li": {"effective_coordination_number": 2.91, "oxygen_bond_angstrom": 1.943, "share_of_its_oxygens_on_Si": 0.68, "share_of_its_oxygens_on_Hf": 0.47}}, "Si_O_Si_bridges": 44, "oxygens_on_one_Si": 8, "O_O_bonds": 0}, "structure_from_the_learned_potentials": {"cell_angstrom": [10.5, 10.5, 27.0], "elements": "O O O O O O O O O O Si O O Si O Si O Si Si Si O O Si O Si Si O O O O O O O O O Si Si Si Si O O O O Si Si Si Si O O O O O O Si O Si Si Si O Si Si O O O Si O O O O O O O Hf O O Hf O O O Hf Hf O Hf O Hf Hf Hf Hf O Hf O O Hf O O O Hf Hf Hf O O O O O O O O O O O O Hf Hf O Hf Hf O O O Hf O O Hf O O O O O Hf O O O O O O Hf O O Hf O O O O Hf Li O Li O Li Li O Li Li Li O Li", "tags": "000000101001100110010111001110000001011111110011010100101011101010111111111211222211112211212122112222211112221211221211111121212122122122112222111111111111", "positions_angstrom": [[5.554, 1.892, 6.052], [6.562, 4.452, 5.543], [10.26, 9.547, 7.489], [0.335, 1.472, 8.608], [4.855, 10.169, 7.416], [3.696, 0.195, 5.075], [9.713, 4.754, 12.375], [0.95, 10.071, 5.162], [1.826, 8.616, 12.186], [6.982, 8.707, 7.517], [5.445, 3.518, 6.346], [1.698, 6.965, 14.414], [3.295, 8.764, 10.16], [2.313, 3.588, 5.979], [0.058, 5.784, 7.754], [3.472, 7.296, 9.44], [2.037, 5.216, 12.473], [0.138, 5.9, 6.14], [1.889, 1.726, 8.211], [5.84, 8.131, 13.29], [4.656, 7.613, 8.321], [2.065, 6.994, 8.683], [1.01, 8.053, 13.462], [7.894, 3.661, 9.405], [2.177, 0.62, 5.536], [10.296, 10.442, 8.818], [7.143, 4.295, 12.119], [2.563, 0.524, 11.565], [8.913, 2.345, 11.603], [8.821, 9.131, 5.458], [3.919, 3.954, 5.888], [5.776, 3.847, 7.936], [0.394, 7.495, 5.79], [2.238, 0.575, 7.144], [6.264, 9.827, 5.276], [5.791, 10.33, 11.151], [7.304, 8.705, 5.904], [3.433, 1.73, 10.856], [0.898, 5.952, 9.119], [10.156, 7.362, 12.834], [9.033, 0.294, 9.808], [6.276, 5.607, 9.978], [3.63, 6.005, 10.439], [2.632, 4.806, 11.088], [7.601, 5.665, 5.986], [6.919, 4.729, 8.74], [8.803, 0.674, 11.43], [5.222, 9.358, 12.306], [7.612, 5.646, 7.608], [3.346, 3.292, 11.241], [9.173, 5.46, 5.539], [9.608, 10.372, 12.51], [2.057, 3.175, 7.527], [10.387, 9.056, 5.946], [0.891, 9.761, 9.845], [5.102, 0.3, 5.932], [6.794, 5.809, 11.501], [5.566, 8.991, 8.282], [1.526, 4.618, 9.83], [2.094, 9.567, 10.918], [8.566, 3.602, 12.671], [7.103, 7.134, 5.449], [5.812, 6.699, 12.426], [1.957, 2.213, 5.113], [9.718, 6.257, 11.719], [1.336, 4.87, 5.629], [5.93, 9.547, 9.755], [8.174, 6.666, 11.465], [4.983, 1.26, 11.008], [10.449, 6.53, 10.311], [2.99, 1.582, 9.329], [7.207, 0.442, 11.612], [4.81, 2.977, 16.69], [8.242, 1.719, 18.122], [8.358, 6.876, 18.261], [1.334, 7.206, 20.392], [6.512, 1.631, 16.169], [8.496, 4.428, 17.582], [8.334, 5.84, 21.868], [10.084, 4.541, 21.497], [4.837, 1.957, 20.395], [4.837, 5.837, 21.864], [10.193, 5.662, 17.655], [10.042, 7.304, 16.339], [1.39, 3.067, 16.704], [8.246, 8.294, 16.686], [6.582, 9.79, 21.494], [6.587, 4.544, 21.495], [9.128, 10.031, 15.914], [6.536, 0.318, 17.817], [6.583, 8.317, 20.102], [1.378, 4.389, 18.201], [1.334, 1.955, 20.396], [1.397, 6.95, 18.153], [1.333, 8.646, 21.917], [8.332, 0.588, 21.872], [4.879, 8.198, 16.619], [9.919, 0.413, 17.664], [10.082, 9.791, 21.495], [3.085, 3.067, 20.111], [10.085, 3.067, 20.109], [8.331, 8.647, 21.914], [4.838, 3.397, 21.922], [0.901, 9.246, 14.535], [3.186, 9.394, 16.135], [4.87, 4.389, 18.132], [7.278, 8.591, 13.787], [4.831, 0.588, 21.867], [10.084, 8.317, 20.105], [3.084, 8.318, 20.105], [3.154, 4.17, 16.23], [8.334, 7.205, 20.39], [3.139, 5.53, 17.85], [6.628, 6.954, 16.356], [4.833, 7.206, 20.39], [3.086, 4.541, 21.497], [1.308, 1.654, 18.258], [1.335, 5.836, 21.865], [4.695, 8.004, 14.42], [6.657, 5.525, 17.758], [0.247, 4.601, 15.947], [3.24, 6.87, 16.361], [1.512, 8.079, 16.305], [4.882, 6.919, 18.272], [8.335, 3.398, 21.922], [6.508, 9.456, 16.281], [10.082, 5.788, 19.91], [8.28, 9.613, 18.22], [8.334, 1.954, 20.397], [4.859, 1.699, 18.254], [1.334, 3.395, 21.925], [3.077, 0.539, 19.91], [8.455, 3.105, 14.174], [3.084, 5.79, 19.911], [10.08, 0.539, 19.912], [2.973, 0.26, 17.726], [4.834, 8.645, 21.918], [6.582, 0.539, 19.911], [8.172, 2.916, 16.248], [4.76, 9.686, 18.065], [1.331, 0.587, 21.869], [6.586, 5.789, 19.907], [6.587, 3.068, 20.108], [3.083, 9.792, 21.495], [7.386, 10.241, 14.83], [1.116, 9.711, 17.544], [10.153, 0.092, 14.408], [3.07, 1.69, 16.306], [9.477, 2.848, 9.539], [8.76, 8.689, 12.798], [10.119, 1.976, 16.276], [6.821, 2.772, 10.709], [3.358, 9.491, 14.249], [0.974, 5.201, 14.093], [6.437, 4.141, 16.175], [3.476, 6.395, 14.429]]}, "structure_after_r2SCAN": {"cell_angstrom": [10.5, 10.5, 27.0], "elements": "O O O O O O O O O O Si O O Si O Si O Si Si Si O O Si O Si Si O O O O O O O O O Si Si Si Si O O O O Si Si Si Si O O O O O O Si O Si Si Si O Si Si O O O Si O O O O O O O Hf O O Hf O O O Hf Hf O Hf O Hf Hf Hf Hf O Hf O O Hf O O O Hf Hf Hf O O O O O O O O O O O O Hf Hf O Hf Hf O O O Hf O O Hf O O O O O Hf O O O O O O Hf O O Hf O O O O Hf Li O Li O Li Li O Li Li Li O Li", "tags": "000000101001100110010111001110000001011111110011010100101011101010111111111211222211112211212122112222211112221211221211111121212122122122112222111111111111", "positions_angstrom": [[5.554, 1.892, 6.052], [6.562, 4.452, 5.543], [10.26, 9.547, 7.489], [0.335, 1.472, 8.608], [4.855, 10.169, 7.416], [3.696, 0.195, 5.075], [9.722, 4.78, 12.269], [0.95, 10.071, 5.162], [1.834, 8.561, 12.055], [6.982, 8.707, 7.517], [5.445, 3.518, 6.346], [1.673, 6.936, 14.252], [3.316, 8.828, 10.075], [2.313, 3.588, 5.979], [0.058, 5.784, 7.754], [3.466, 7.327, 9.424], [2.047, 5.141, 12.44], [0.138, 5.9, 6.14], [1.889, 1.726, 8.211], [5.826, 8.125, 13.165], [4.656, 7.613, 8.321], [2.076, 7.013, 8.643], [1.005, 8.064, 13.35], [7.899, 3.663, 9.382], [2.177, 0.62, 5.536], [10.296, 10.442, 8.818], [7.158, 4.293, 12.042], [2.576, 0.54, 11.54], [8.962, 2.372, 11.448], [8.821, 9.131, 5.458], [3.919, 3.954, 5.888], [5.776, 3.847, 7.936], [0.394, 7.495, 5.79], [2.238, 0.575, 7.144], [6.264, 9.827, 5.276], [5.818, 10.356, 11.109], [7.304, 8.705, 5.904], [3.452, 1.741, 10.827], [0.926, 5.966, 9.096], [10.12, 7.413, 12.734], [9.004, 0.269, 9.754], [6.227, 5.593, 9.932], [3.612, 6.055, 10.438], [2.655, 4.809, 11.049], [7.601, 5.665, 5.986], [6.919, 4.729, 8.74], [8.816, 0.706, 11.363], [5.205, 9.378, 12.219], [7.612, 5.646, 7.608], [3.406, 3.31, 11.172], [9.173, 5.46, 5.539], [9.646, 10.416, 12.424], [2.057, 3.175, 7.527], [10.387, 9.056, 5.946], [0.904, 9.782, 9.816], [5.102, 0.3, 5.932], [6.794, 5.801, 11.433], [5.566, 8.991, 8.282], [1.559, 4.629, 9.787], [2.115, 9.59, 10.871], [8.601, 3.605, 12.54], [7.103, 7.134, 5.449], [5.8, 6.694, 12.317], [1.957, 2.213, 5.113], [9.705, 6.289, 11.642], [1.336, 4.87, 5.629], [5.984, 9.564, 9.725], [8.166, 6.656, 11.328], [5.0, 1.271, 10.94], [10.487, 6.568, 10.267], [3.0, 1.576, 9.308], [7.217, 0.512, 11.567], [4.839, 2.862, 16.418], [8.273, 1.608, 17.868], [8.373, 6.751, 18.002], [1.359, 7.075, 20.133], [6.559, 1.5, 15.9], [8.519, 4.312, 17.363], [8.359, 5.71, 21.609], [10.11, 4.41, 21.238], [4.862, 1.826, 20.136], [4.862, 5.707, 21.605], [10.202, 5.544, 17.413], [10.064, 7.197, 16.105], [1.414, 2.946, 16.442], [8.262, 8.179, 16.447], [6.608, 9.659, 21.235], [6.612, 4.414, 21.236], [9.138, 9.913, 15.684], [6.56, 0.201, 17.575], [6.608, 8.186, 19.843], [1.394, 4.267, 17.934], [1.358, 1.824, 20.137], [1.415, 6.822, 17.917], [1.358, 8.515, 21.658], [8.357, 0.457, 21.612], [4.898, 8.091, 16.428], [9.946, 0.282, 17.43], [10.107, 9.661, 21.236], [3.11, 2.936, 19.851], [10.11, 2.936, 19.85], [8.356, 8.516, 21.655], [4.863, 3.266, 21.662], [0.957, 9.274, 14.391], [3.199, 9.284, 15.974], [4.888, 4.256, 17.857], [7.272, 8.586, 13.613], [4.856, 0.457, 21.608], [10.11, 8.186, 19.846], [3.109, 8.188, 19.846], [3.172, 4.054, 15.958], [8.359, 7.074, 20.13], [3.161, 5.392, 17.595], [6.646, 6.833, 16.095], [4.858, 7.075, 20.131], [3.11, 4.41, 21.238], [1.341, 1.552, 17.994], [1.36, 5.706, 21.606], [4.66, 7.966, 14.254], [6.674, 5.409, 17.5], [0.234, 4.476, 15.706], [3.255, 6.76, 16.141], [1.529, 7.983, 16.156], [4.916, 6.775, 18.022], [8.36, 3.267, 21.662], [6.522, 9.339, 16.068], [10.107, 5.658, 19.65], [8.312, 9.494, 17.988], [8.36, 1.824, 20.138], [4.877, 1.58, 17.977], [1.359, 3.264, 21.665], [3.102, 0.408, 19.651], [8.512, 3.019, 13.995], [3.109, 5.659, 19.651], [10.105, 0.408, 19.652], [3.011, 0.171, 17.495], [4.859, 8.515, 21.659], [6.606, 0.409, 19.651], [8.216, 2.799, 16.052], [4.796, 9.57, 17.861], [1.356, 0.456, 21.61], [6.611, 5.659, 19.648], [6.612, 2.937, 19.848], [3.108, 9.662, 21.236], [7.4, 10.243, 14.692], [1.136, 9.603, 17.368], [10.219, 0.165, 14.32], [3.101, 1.567, 16.031], [9.488, 2.872, 9.512], [8.791, 8.761, 12.726], [10.166, 1.82, 15.996], [6.809, 2.73, 10.656], [3.339, 9.467, 14.135], [0.953, 5.161, 14.016], [6.48, 4.017, 15.927], [3.438, 6.348, 14.226]]}, "run_times": ["melt and quench of 2 cells with the learned potential PET-MAD, 64 runs (156 atoms): 1,979 to 5,468 s each on 4 vCPUs (AMD EPYC, Intel Xeon).", "r²SCAN relaxation, 126 runs (156 atoms): 79 to 797 s each on 16 vCPUs (AMD EPYC, Intel Xeon).", "HSE06 single point, 4 runs (156 atoms): 360 to 636 s each on 16 vCPUs (AMD EPYC, Intel Xeon)."]}